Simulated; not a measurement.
{"formula": "NaLaTi2O6", "space_group": "R3", "property": "relaxed structure and formation energy", "method": {"name": "r²SCAN", "program": "dft", "known_error": "On oxides and halides in our tests, it missed measured formation enthalpies by 0.07 eV per atom and volumes by 1% on average. Its competing phases and elements may have used any of our builds. Put on one zero, their energies agreed within 0.13 meV per atom in nine of ten, but about one magnetic run in fifty ended in another state."}, "notes": ["A learned potential took the relaxation's first steps, and DFT finished it. No distortion of lower symmetry was looked for, except any that an order of spins or orbitals brings, so the crystal may be unstable against one.", "The hull is built from a list of measured and predicted phases of these elements, in the same method. Most of those were relaxed by a learned potential and then loosely by DFT, which in a few left the potential's cell as it was.", "In our tests the cohesive energies of 22 transition metals missed by 0.4 eV per atom on average, and a compound carries its elements' errors in proportion.", "A label such as Ti1 counts that element's sites, in the structure's order.", "The formation energy is relative to bcc Na, double hcp La, ω-Ti (lower in r²SCAN than its usual form) and O₂ molecules.", "The gap in r²SCAN is typically 20 to 30% too narrow, by our tests."], "structure": {"cell": {"a": 5.469, "c": 13.383}, "sites": [["Na", "3a", 0, 0, 0], ["La", "3a", 0, 0, 0.4973], ["Ti", "3a", 0, 0, 0.2474], ["Ti", "3a", 0, 0, 0.7461], ["O", "9b", 0.1118, 0.7779, 0.8221], ["O", "9b", 0.1138, 0.3342, 0.3221]], "relaxed_in": "r²SCAN", "before_relaxation": {"source": "a calculated one, made by putting other elements into a structure from the Materials Project or the Crystallography Open Database and relaxing it with the learned potential PET-OMat", "space_group": "R3", "cell": {"a": 5.517, "c": 13.571}, "sites": [["Na", "3a", 0, 0, 0], ["La", "3a", 0, 0, 0.4982], ["Ti", "3a", 0, 0, 0.2456], ["Ti", "3a", 0, 0, 0.7445], ["O", "9b", 0.1068, 0.7733, 0.8167], ["O", "9b", 0.1133, 0.3355, 0.3161]]}}, "values": {"formation_energy_eV_per_atom": -3.313, "energy_above_hull_meV_per_atom": 23, "cohesive_energy_eV_per_atom": 6.46, "band_gap_eV": 2.71, "gap_is_direct": false, "least_direct_gap_eV": 2.78, "density_g_per_cm3": 5.08, "volume_Å3_per_atom": 11.56, "magnetic_order": "none", "dimensions_of_bonding": 3, "is_polar": true, "nearest_neighbours_Å": {"Ti–O": 1.89, "La–O": 2.44, "Na–O": 2.45}, "neighbours": {"Na": "12 O at 2.45 to 3.03 Å [distorted NaO₁₂ cuboctahedron]", "La": "12 O at 2.44 to 3.04 Å [distorted LaO₁₂ cuboctahedron]", "Ti1": "6 O (3 at 1.89 and 3 at 2.02 Å) [TiO₆ octahedron, angles 87 to 95°]", "Ti2": "6 O (3 at 1.90 and 3 at 2.01 Å) [TiO₆ octahedron, angles 87 to 94°]", "O1": "2 Ti at 1.90 and 2.02 Å (162° apart), 2 La at 2.44 and 3.04 Å and 2 Na at 2.63 and 2.87 Å", "O2": "2 Ti at 1.89 and 2.01 Å (162° apart), 2 Na at 2.45 and 3.03 Å and 2 La at 2.65 and 2.84 Å"}, "shortest_distances_of_other_pairs_Å": {"Na–Ti": 3.31, "La–Ti": 3.33, "Na–La": 3.85, "Ti–Ti": 3.86}, "lowest_mixture_of_other_formulas": [{"formula": "La2Ti2O7", "space_group": "P2_1", "share_of_atoms": 0.55, "formation_energy_eV_per_atom": -3.639, "structure_is_from": "the Materials Project"}, {"formula": "Na4Ti5O12", "space_group": "P-3", "share_of_atoms": 0.315, "formation_energy_eV_per_atom": -2.984, "structure_is_from": "the Materials Project"}, {"formula": "Na8Ti5O14", "space_group": "P-1", "share_of_atoms": 0.135, "formation_energy_eV_per_atom": -2.755, "structure_is_from": "the Materials Project"}], "energy_above_that_mixture_meV_per_atom": 0}, "notes_on_the_results": {"notes": ["Through its 12 O, Na shares faces with 6 La and 8 Ti, and corners with 12 Na. Through its 12 O, La shares faces with 6 Na and 8 Ti, and corners with 12 La. Through its 6 O, each Ti shares faces with 4 Na and 4 La, and corners with 6 Ti (Ti–O–Ti 162°).", "The crystal lies 23 meV per atom above another structure of this formula, one from our own calculations in space group Pmc2_1. That structure has a formation energy of −3.337 eV per atom and 11.6 Å³ per atom, and is listed with 20 atoms in its primitive cell. On its own mesh of k-points, that structure's gap is 2.8 eV in r²SCAN.", "No moments survive from a start with parallel spins.", "The band gap is indirect, from the zone-boundary point k = (0, 0.5, 1) to Γ. The least direct gap lies at the zone-boundary point k = (0, 0.5, 1). Here k is in the reciprocal axes of the conventional cell."]}, "run_times": {"relaxation_and_ground_state": ["The learned potential PET-MAD, first guess at the structure, which DFT may not use (10 atoms): 10 s on 4 vCPUs (AMD EPYC).", "r²SCAN single point, 2 runs (10 atoms): 14 s (7×7×7 k-mesh) and 31 s (98 k-points, spin-polarised) on 4 vCPUs.", "r²SCAN relaxation (10 atoms, 98 k-points, 6 steps): 15 s on 4 vCPUs (Intel Xeon Platinum 8488C).", "r²SCAN single point with band energies, 2 runs (10 atoms, 98 k-points): 4 s (bands at 12 k-points) and 11 s (bands at 89 k-points) on 4 vCPUs (AMD EPYC).", "Together these used 5.7 vCPU-minutes."]}}